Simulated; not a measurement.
{"material": "amorphous C₆₅H₃₅ at 1.858 g/cm³", "family": "covalent amorphous films", "design": {"base": "C", "second": "H", "second_percent": 35, "third": null, "third_percent": 0, "fourth": null, "fourth_percent": 0, "packing": 70}, "nominal_atomic_percent": {"C": 65.0, "H": 35.0}, "method": "One cell of this glass, which learned potentials quenched from the melt and DFT then relaxed. One cell's values scatter about the glass's. Springs hindered gas molecules from forming while it was hot, and where there is Si they also hinder any O from bonding to C or H. The density is an input. So fast a quench leaves far more dangling bonds than a real film has, and the composition may really crystallise or unmix. VASP then calculated the cells in r²SCAN+rVV10 at one k-point, without spin. A cell counts as relaxed if no force is over 0.15 eV/Å. A learned potential proposes how the ions follow a strain or a field, and directions in which it slides are pinned. That can leave one cell's modulus a fifth too high. The moduli are Voigt's averages, an upper bound. Neighbours are counted within 0.4 Å of the sum of their covalent radii but not across four-membered rings, and their means are over the atoms other than hydrogen. The mean bond length averages each kind of bond's median, and leaves out bonds to hydrogen. The formation energy is from the elements' crystals and molecules, whose runs had their own cutoff and k-meshes, with no correction. The electrons' responses are plain r²SCAN's. The spectrum is of independent electrons on a finer mesh, with the empty bands raised by HSE06's shift. The index is at 633 nm, from ε∞ in a finite field, with that spectrum's dispersion. A defect's absorption can pull a cell's index below √ε∞.", "check_against_measurements": {"summary": "Against measurements on deposited films, at their measured densities, this method's mean error, and its root-mean-square error in a change, were: Young's modulus 15% high and 31% (9 cases, and 4 with no value); index 31% high and 76% (10 cases, and 7 with no value); dielectric constant κ 4% low and 23% (13 cases, and 1 with no value). Over amorphous materials of all sorts, they were 1% high and 2% for 50 bond lengths, and 1% high and 13% for 53 coordination numbers. The index did no better than predicting no change. No formation energy or thermal conductivity was compared.", "properties": {"Young's modulus": {"bar": "missed, with an error in a change of 31%, against a bar of 22% and 143% for predicting no change", "least_change_taken_as_resolved": "37%"}, "dielectric constant κ": {"bar": "missed, with an error in a change of 23%, against a bar of 15% and 40% for predicting no change", "least_change_taken_as_resolved": "27%"}, "mean bond length": {"bar": "missed, with an error in a change of 2.7% among films, against a bar of 2% and 22% for predicting no change", "least_change_taken_as_resolved": "4%"}, "mean coordination number": {"bar": "missed, with an error in a change of 13% (15% among films), against a bar of 10% and 69% for predicting no change", "least_change_taken_as_resolved": "17%"}}, "failed": {"refractive index": "an error in a change of 76%, against a bar of 3.5% and 18% for predicting no change"}}, "atoms_in_the_cell": {"C": 85, "H": 46}, "density_g_per_cm3": 1.858, "youngs_modulus_gpa": 143.512, "mean_coordination": 3.341, "mean_bond_length_angstrom": 1.479, "formation_energy_ev_per_atom": 0.238, "pressure_gpa": 2.977, "bulk_modulus_gpa": 102.443, "shear_modulus_gpa": 56.656, "failures": [], "structure_from_the_learned_potential": {"cubic_cell_side_angstrom": 9.844, "positions_angstrom": {"C": [[6.327, 4.415, 2.072], [0.754, 1.904, 4.214], [7.285, 4.848, 6.707], [9.122, 4.604, 2.378], [1.918, 8.503, 2.665], [1.636, 3.94, 8.39], [7.868, 1.67, 0.309], [9.522, 7.567, 8.067], [8.204, 5.402, 3.254], [6.583, 9.459, 2.545], [7.019, 6.823, 7.899], [4.841, 8.528, 1.09], [0.179, 6.746, 2.591], [3.884, 8.824, 5.552], [0.774, 5.103, 0.749], [5.468, 7.255, 1.213], [3.991, 7.732, 6.656], [4.345, 3.089, 1.317], [6.686, 2.353, 5.758], [6.395, 2.829, 4.458], [1.563, 5.491, 8.415], [3.72, 8.742, 0.223], [1.512, 2.141, 6.653], [6.404, 5.655, 7.604], [2.006, 9.048, 7.492], [0.784, 9.677, 7.576], [3.998, 8.12, 4.193], [3.028, 0.16, 0.304], [7.702, 0.327, 4.524], [5.45, 9.605, 1.747], [8.726, 1.219, 9.136], [0.785, 1.322, 7.526], [2.626, 5.697, 6.174], [3.988, 6.355, 5.894], [3.092, 3.057, 0.505], [3.025, 6.34, 3.449], [3.71, 7.796, 8.906], [5.189, 2.064, 7.953], [5.719, 2.893, 6.845], [8.613, 5.538, 6.873], [7.938, 2.715, 1.228], [2.705, 7.712, 7.664], [8.912, 6.733, 3.394], [2.379, 2.246, 1.539], [6.902, 3.025, 2.201], [0.284, 5.465, 1.99], [7.024, 9.187, 8.705], [4.84, 0.115, 5.639], [0.979, 6.015, 9.578], [2.192, 6.255, 7.488], [9.407, 9.035, 7.967], [0.479, 3.216, 9.061], [0.025, 7.181, 9.568], [5.071, 4.382, 1.272], [7.06, 0.713, 3.357], [6.502, 6.983, 2.086], [2.765, 7.779, 3.438], [0.85, 7.891, 2.01], [0.776, 0.677, 3.318], [8.384, 8.937, 4.6], [2.084, 0.135, 2.677], [7.087, 8.126, 2.755], [9.003, 3.597, 1.382], [0.3, 8.352, 0.712], [8.149, 7.95, 3.671], [2.891, 3.693, 9.203], [6.373, 8.038, 8.276], [6.662, 2.147, 3.277], [2.471, 4.196, 6.021], [7.22, 0.944, 5.827], [2.699, 3.293, 4.897], [6.115, 9.771, 5.952], [7.109, 3.364, 6.874], [0.158, 3.83, 0.396], [3.396, 3.512, 3.746], [0.038, 1.935, 8.611], [1.838, 3.47, 7.01], [4.221, 6.606, 4.409], [4.87, 8.178, 7.941], [2.476, 0.775, 1.394], [8.372, 9.726, 8.571], [3.577, 2.604, 2.586], [6.936, 5.581, 2.429], [8.439, 6.682, 7.562], [1.946, 1.996, 5.21]], "H": [[6.985, 1.071, 0.45], [7.955, 0.828, 6.616], [6.453, 8.765, 6.15], [6.061, 3.849, 4.361], [6.917, 5.099, 5.694], [5.33, 4.571, 0.22], [7.726, 2.893, 7.629], [8.942, 6.732, 0.109], [0.009, 0.777, 2.544], [9.024, 8.74, 5.453], [0.701, 2.832, 3.646], [2.988, 0.753, 9.242], [4.384, 5.17, 1.556], [3.744, 4.207, 8.772], [3.809, 6.772, 9.261], [5.24, 2.614, 8.886], [9.183, 8.854, 0.876], [4.503, 1.105, 5.358], [2.896, 0.325, 3.385], [5.391, 5.406, 7.866], [2.863, 9.203, 5.589], [1.394, 2.579, 1.85], [0.97, 9.079, 0.267], [0.531, 7.306, 7.458], [4.745, 9.257, 7.872], [9.663, 1.865, 4.778], [3.314, 6.019, 2.444], [4.009, 1.678, 2.96], [5.18, 6.219, 4.073], [4.156, 1.772, 7.777], [5.79, 1.179, 8.064], [2.575, 1.121, 5.071], [1.926, 6.153, 5.453], [3.954, 4.428, 3.689], [5.012, 3.592, 6.41], [6.32, 0.056, 9.087], [9.542, 5.172, 6.46], [2.794, 9.786, 7.394], [5.019, 0.736, 1.638], [5.083, 6.465, 0.611], [5.029, 2.298, 0.996], [4.741, 8.624, 3.586], [4.763, 5.704, 6.262], [7.96, 4.941, 4.212], [0.443, 9.702, 3.947], [2.231, 5.658, 3.736]]}}, "structure_relaxed_by_dft": {"cubic_cell_side_angstrom": 9.844, "positions_angstrom": {"C": [[6.359, 4.39, 2.072], [0.73, 1.94, 4.219], [7.283, 4.845, 6.715], [9.124, 4.582, 2.394], [1.853, 8.522, 2.669], [1.652, 3.956, 8.397], [7.926, 1.6, 0.376], [9.522, 7.574, 8.04], [8.215, 5.378, 3.289], [6.611, 9.429, 2.56], [7.023, 6.838, 7.885], [4.855, 8.498, 1.11], [0.186, 6.729, 2.623], [3.856, 8.844, 5.535], [0.761, 5.122, 0.751], [5.488, 7.229, 1.227], [3.991, 7.75, 6.645], [4.365, 3.052, 1.316], [6.68, 2.355, 5.768], [6.382, 2.823, 4.446], [1.574, 5.515, 8.426], [3.716, 8.704, 0.242], [1.528, 2.154, 6.661], [6.398, 5.67, 7.592], [2.03, 9.062, 7.52], [0.805, 9.691, 7.584], [3.968, 8.141, 4.172], [3.055, 0.145, 0.308], [7.715, 0.317, 4.543], [5.48, 9.579, 1.746], [8.757, 1.207, 9.168], [0.805, 1.331, 7.54], [2.633, 5.715, 6.165], [3.991, 6.375, 5.873], [3.112, 3.045, 0.496], [3.015, 6.352, 3.421], [3.746, 7.792, 8.895], [5.208, 2.06, 7.982], [5.73, 2.881, 6.861], [8.606, 5.543, 6.84], [7.97, 2.668, 1.274], [2.732, 7.713, 7.658], [8.933, 6.706, 3.451], [2.373, 2.246, 1.522], [6.907, 2.986, 2.192], [0.289, 5.461, 2.006], [7.048, 9.191, 8.696], [4.802, 0.145, 5.644], [0.998, 6.05, 9.578], [2.204, 6.277, 7.485], [9.424, 9.046, 7.959], [0.483, 3.231, 9.062], [9.834, 7.197, 9.552], [5.096, 4.35, 1.278], [7.084, 0.685, 3.363], [6.523, 6.957, 2.105], [2.72, 7.794, 3.429], [0.791, 7.896, 2.018], [0.741, 0.725, 3.294], [8.392, 8.916, 4.64], [2.043, 0.155, 2.668], [7.097, 8.092, 2.797], [9.006, 3.598, 1.397], [0.213, 8.354, 0.713], [8.157, 7.917, 3.722], [2.914, 3.692, 9.198], [6.381, 8.06, 8.262], [6.636, 2.117, 3.285], [2.477, 4.21, 6.011], [7.202, 0.942, 5.831], [2.703, 3.304, 4.888], [6.08, 9.781, 5.937], [7.13, 3.359, 6.869], [0.146, 3.872, 0.39], [3.398, 3.51, 3.728], [0.061, 1.944, 8.629], [1.85, 3.487, 7.014], [4.216, 6.629, 4.382], [4.88, 8.205, 7.926], [2.468, 0.771, 1.376], [8.401, 9.728, 8.578], [3.589, 2.58, 2.586], [6.955, 5.565, 2.437], [8.438, 6.692, 7.535], [1.935, 2.014, 5.201]], "H": [[7.066, 0.964, 0.533], [7.923, 0.818, 6.636], [6.419, 8.764, 6.088], [6.1, 3.865, 4.335], [6.896, 5.11, 5.709], [5.354, 4.551, 0.225], [7.774, 2.893, 7.609], [8.907, 6.708, 0.051], [9.824, 0.852, 2.512], [9.048, 8.735, 5.488], [0.668, 2.882, 3.669], [3.064, 0.753, 9.242], [4.408, 5.138, 1.579], [3.769, 4.207, 8.757], [3.862, 6.752, 9.214], [5.296, 2.609, 8.919], [9.073, 8.815, 0.904], [4.452, 1.149, 5.417], [2.854, 0.33, 3.387], [5.376, 5.422, 7.831], [2.831, 9.218, 5.587], [1.393, 2.592, 1.839], [0.855, 9.123, 0.29], [0.53, 7.302, 7.439], [4.748, 9.285, 7.865], [9.644, 1.881, 4.799], [3.319, 6.058, 2.412], [4.004, 1.646, 2.976], [5.182, 6.251, 4.048], [4.165, 1.783, 7.831], [5.797, 1.16, 8.066], [2.56, 1.136, 5.038], [1.912, 6.155, 5.448], [3.916, 4.451, 3.633], [5.017, 3.591, 6.444], [6.352, 0.083, 9.065], [9.528, 5.166, 6.413], [2.818, 9.808, 7.427], [5.054, 0.716, 1.629], [5.096, 6.441, 0.623], [5.041, 2.256, 0.991], [4.7, 8.646, 3.552], [4.764, 5.707, 6.227], [7.96, 4.913, 4.245], [0.382, 9.746, 3.907], [2.234, 5.645, 3.704]]}}, "run_times": ["melt and quenches on learned NEPs in LAMMPS, and an anneal on PET-MAD-S 1.6, 6 runs (131 to 132 atoms): 4,427 to 7,813 s each on 4 vCPUs (AMD EPYC, Intel Xeon).", "r²SCAN+rVV10 relaxation in VASP, 6 runs (131 to 132 atoms): 322 to 588 s each on 16 vCPUs (AMD EPYC, Intel Xeon).", "r²SCAN response to a field in VASP, with no result, 3 runs: 50 to 69 s each on 16 vCPUs (AMD EPYC).", "r²SCAN+rVV10 elastic constants in VASP, 6 runs (131 to 132 atoms): 555 to 1,048 s each on 16 vCPUs (AMD EPYC, Intel Xeon).", "HSE06 levels in VASP, 4 runs (131 to 132 atoms): 89 to 660 s each on 16 vCPUs (AMD EPYC).", "r²SCAN optical spectrum in VASP, 4 runs (131 to 132 atoms): 289 to 397 s each on 16 vCPUs (AMD EPYC, Intel Xeon).", "r²SCAN response to a field in VASP (132 atoms): 1,684 s on 16 vCPUs (AMD EPYC).", "a step, with no result: 7,968 s on 16 vCPUs (AMD EPYC).", "r²SCAN+rVV10 force constants in VASP (132 atoms): 806 s on 16 vCPUs (AMD EPYC)."]}